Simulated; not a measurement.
{"formula": "Sc2HfCo3", "space_group": "P4/mmm", "property": "electric field gradients and quadrupole couplings", "method": {"name": "r²SCAN", "program": "dft", "known_error": "In our tests on 74 crystals, none a known magnet or with a U, 83 quadrupole couplings lay typically 10% from the measured ones, but small ones can be far off, and in four salts with nearly degenerate d orbitals Fe's Mössbauer splittings were mostly 1.6 to 3 times too large."}, "notes": ["The gradients are for atoms at rest. Vzz is the tensor's principal value of largest size. A coupling is the size of eQVzz/h, for the isotope's tabulated quadrupole moment Q (Stone, IAEA, INDC(NDS)-0833, 2021). A site's number counts its element's sites in the structure's order.", "Spin–orbit coupling is left out, which can move the gradients at and beside Hf. In our tests it moved some heavy elements' by next to nothing, and Bi's in Bi₂Se₃ by over half.", "The gradients are those of the magnetic state, whose order, uneven filling of the orbitals or slight distortion can give a site a gradient or an asymmetry that the structure's symmetry forbids. Where it makes a site's atoms differ, the largest is given. An NQR line leaves out the hyperfine field of that order, which would split it.", "The remaining notes are on the crystal's structure and ground state.", "r²SCAN can give a metal moments that are too large, or that the real one lacks, and can choose the wrong order."], "caution": "Some of these results are doubtful; see the notes after them.", "structure": {"cell": {"a": 3.148, "c": 9.464}, "sites": [["Sc", "2g", 0, 0, 0.3355], ["Hf", "1a", 0, 0, 0], ["Co", "1d", 0.5, 0.5, 0.5], ["Co", "2h", 0.5, 0.5, 0.1599]], "relaxed_in": "r²SCAN", "starting_structure": "a calculated one from the Open Quantum Materials Database"}, "values": {"sites": {"Sc": {"Vzz_1e21_V_per_m2": -0.31, "asymmetry": 0.0, "Vzz_axis": "along c", "isotope": "45Sc", "quadrupole_coupling_size_MHz": 1.67, "highest_NQR_line_MHz": 0.359}, "Hf": {"Vzz_1e21_V_per_m2": 3.9, "asymmetry": 0.0, "isotope": "177Hf", "quadrupole_coupling_size_MHz": 318, "highest_NQR_line_MHz": 68.1}, "Co1": {"Vzz_1e21_V_per_m2": 0.57, "asymmetry": 0.0, "isotope": "59Co", "quadrupole_coupling_size_MHz": 5.84, "highest_NQR_line_MHz": 1.25}, "Co2": {"Vzz_1e21_V_per_m2": -0.38, "asymmetry": 0.0, "isotope": "59Co", "quadrupole_coupling_size_MHz": 3.89, "highest_NQR_line_MHz": 0.833}}}, "ground_state": {"method": "r²SCAN", "program": "dft", "energy_above_hull_meV_per_atom": 0, "magnetic_order": "ferromagnetic"}, "notes_on_the_results": {"notes": ["At Hf, Co1 and Co2, a coarser mesh of k-points may change the gradient by up to a quarter, or by 0.04 × 10²¹ V/m² where it is small."]}, "run_times": {"this_property": ["r²SCAN single point with electric field gradients, 2 runs (6 atoms, spin-polarised): 32 s (1,960 k-points) and 54 s (3,888 k-points) on 16 vCPUs (AMD EPYC)."]}}